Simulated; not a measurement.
{"formula": "Sr2YTaO6", "space_group": "P2_1/c", "property": "the electronic and static permittivities, Born charges and optical vibrations at Γ", "method": {"name": "the dielectric response, starting from the crystal as relaxed in PBE+D3", "program": "our DFT code", "run_in": "PBE+D3", "as_run": ["Our DFT code calculated the response to a field and the vibrations at Γ by perturbation theory in PBE+D3, for the relaxed crystal."], "by_quantity": ["birefringence: PBE+D3, of the electrons alone, at long wavelengths; in size", "refractive index: PBE+D3, of the electrons alone, at long wavelengths"], "in_general": "Perturbation theory gives the electronic permittivity and, except in most magnets, the Born charges. Where it can't take the ground state's functional, another stands in. Harmonic vibrations give the ions' part. Against measurements, r²SCAN's electronic permittivity was typically 5% off (HSE06's 2%), at worst 31% high or 66% low, and the top frequency 3%. Across 120 crystals, r²SCAN's static permittivity was typically 4% off below 20, and 21% above. Our DFT code gives the electrons' response and force constants. A repeat uses VASP. Our own scripts take slopes where runs give only forces or Berry phases, impose symmetry and sum rules, find the modes, and apply Gonze and Lee's formulas."}, "notes": ["Our DFT code calculated the response to a field and the vibrations at Γ by perturbation theory in PBE+D3, for the relaxed crystal."], "structure": {"cell": {"a": 5.802, "b": 5.89, "c": 10.067, "beta": 125}, "sites": [["Sr", "4e", 0.2582, 0.0377, 0.7495], ["Y", "2a", 0, 0, 0], ["Ta", "2d", 0.5, 0, 0.5], ["O", "4e", 0.1814, 0.0253, 0.265], ["O", "4e", 0.2669, 0.6965, 0.0422], ["O", "4e", 0.3527, 0.2242, 0.0464]], "relaxed_in": "PBE+D3", "starting_structure": "a measured one from the Crystallography Open Database"}, "values": {"electronic_permittivity": 4.36, "static_permittivity": 28.2, "refractive_index": 2.087, "birefringence": 0.012, "lowest_optical_vibration_at_Γ_in_cm⁻¹": 84, "highest_vibration_at_Γ_without_the_longitudinal_shift_in_cm⁻¹": 779, "highest_vibration_at_Γ_with_the_longitudinal_shift_in_cm⁻¹": 779}, "notes_on_the_results": {"notes": ["Electronic permittivity ε∞, with the ions held: 4.36 along b, and from 4.33 to 4.38 in the plane of a and c, with a mean of 4.36. Well below the gap and above the vibrations, the mean gives a refractive index of 2.087, and the birefringence is 0.012.", "Born charges in e, as means over directions: Sr +2.50, Y +4.52, Ta +6.61, O1 −2.69 (principal values −4.37, −1.98 and −1.73), O2 −2.68 (principal values −4.37, −1.91 and −1.78), O3 −2.69 (principal values −4.40, −1.88 and −1.78).", "Static permittivity, with the ions free and the cell held: 27.7 along b, and from 26.0 to 30.8 in the plane of a and c, with a mean of 28.2. Of the 23.8 that the ions add to the mean, 3.38 comes from the vibration at 196 cm⁻¹ (kinetic energy 44% Y, 41% O and 11% Ta), 3.12 from that at 198 cm⁻¹ (48% Y, 37% O and 11% Ta) and 1.91 from that at 123 cm⁻¹ (50% Sr, 22% Ta, 15% O and 13% Y). The lowest vibration that adds 0.1 or more is at 92 cm⁻¹ (58% Sr and 35% Ta), and adds 0.30. The polar vibrations' mean frequency, weighted by what each adds and taken over inverse squares, is 167 cm⁻¹.", "Optical vibrations at Γ, without the longitudinal shift, run from 84 to 779 cm⁻¹, and number 57. The lowest one's kinetic energy is 43% Ta, 35% Sr and 16% O, and the highest one's 100% O. With the field that a long polar wave brings, the polar vibrations reach 683 cm⁻¹ at most, so the highest frequency is still the 779 of one that isn't polar."]}, "run_times": {"this_calculation": ["Our DFT code, PBE+D3 DFPT Γ-point phonons, permittivity and Born charges with their ground state (20 atoms, 36 k-points, 144-point k-mesh for the field's response in a reduced basis): 1.9 min on 16 vCPUs (AMD EPYC)."]}}